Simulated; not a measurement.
{"formula": "Na2SrCd2", "space_group": "I4/mmm", "property": "relaxed structure and formation energy", "method": {"name": "r²SCAN", "program": "dft", "known_error": "On alloys and other crystals with few anions or none in our tests, it missed measured formation enthalpies by 0.05 eV per atom and volumes by 1.5% on average. Its competing phases and elements may have used any of our builds. Put on one zero, their energies agreed within 0.13 meV per atom in nine of ten, but about one magnetic run in fifty ended in another state."}, "notes": ["A learned potential took the relaxation's first steps, and DFT finished it. No distortion of lower symmetry was looked for, except any that an order of spins or orbitals brings, so the crystal may be unstable against one.", "The hull is built from a list of measured and predicted phases of these elements, in the same method. Most of those were relaxed by a learned potential and then loosely by DFT, which in a few left the potential's cell as it was.", "The states at the Fermi level are averaged over about 0.1 eV.", "The formation energy is relative to bcc Na, fcc Sr (ferromagnetic in r²SCAN, unlike the real metal; the moments lower that metal by about 8 meV per Sr atom) and hcp Cd.", "Our list of phases has no other structure of this formula, so none was compared."], "values": {"formation_energy_eV_per_atom": -0.135, "energy_above_hull_meV_per_atom": 93, "cohesive_energy_eV_per_atom": 1.35, "band_gap_eV": 0.0, "states_at_fermi_level_per_eV_per_atom": 0.6, "unenhanced_sommerfeld_coefficient_mJ_per_K2_per_mol_of_atoms": 1.42, "density_g_per_cm3": 3.74, "volume_Å3_per_atom": 31.86, "magnetic_order": "none", "dimensions_of_bonding": 3, "is_polar": false, "nearest_neighbours_Å": {"Cd–Cd": 2.86, "Na–Cd": 3.25, "Sr–Cd": 3.57}, "neighbours": {"Na": "4 Cd at 3.25 Å and 4 Na at 3.28 Å", "Sr": "8 Cd at 3.57 Å", "Cd": "1 Cd at 2.86 Å, 4 Na at 3.25 Å and 4 Sr at 3.57 Å"}, "lowest_mixture_of_other_formulas": [{"formula": "SrCd2", "space_group": "Imma", "share_of_atoms": 0.6, "formation_energy_eV_per_atom": -0.38, "structure_is_from": "the Materials Project"}, {"formula": "Na", "share_of_atoms": 0.4}], "energy_above_that_mixture_meV_per_atom": 93}, "structure": {"cell": {"a": 4.634, "c": 14.832}, "sites": [["Na", "4d", 0, 0.5, 0.25], ["Sr", "2a", 0, 0, 0], ["Cd", "4e", 0, 0, 0.4037]], "relaxed_in": "r²SCAN", "before_relaxation": {"source": "a calculated one from the Alexandria database", "space_group": "I4/mmm", "cell": {"a": 4.638, "c": 14.999}, "sites": [["Na", "4d", 0, 0.5, 0.25], ["Sr", "2a", 0, 0, 0], ["Cd", "4e", 0, 0, 0.4026]]}}, "notes_on_the_results": {"notes": ["No lower state came from starting with parallel spins."]}, "run_times": {"relaxation_and_ground_state": ["The learned potential PET-MAD, first guess at the structure, which DFT may not use (5 atoms): 15 s on 4 vCPUs (AMD EPYC).", "r²SCAN single point, 5 runs (5 atoms): from 9 s (243 k-points, light settings) to 17 s (576 k-points) on 4 vCPUs (Intel Xeon), summing to 69 s.", "r²SCAN relaxation (5 atoms, 243 k-points, 4 steps): 15 s on 4 vCPUs (Intel Xeon).", "r²SCAN relaxation (5 atoms, 576 k-points, 5 steps): 9 s on 16 vCPUs (Intel Xeon).", "r²SCAN single point with band energies (5 atoms, 288 k-points, bands at 128 k-points): 13 s on 4 vCPUs (Intel Xeon).", "Together these used 9.9 vCPU-minutes."]}}